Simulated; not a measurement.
{"defect": "interstitial O", "place": "0.8 Å into the Si from interface 2, Si(001) under Si₄O₅N₂", "stack": "Si₄O₅N₂ on Si(001)", "series": ["interstitial O in a stack of Si₄O₅N₂ on Si(001), by its depth at interface 2, Si(001) under Si₄O₅N₂"], "model": "The clean cell has 236 atoms and is 11.5 × 11.5 Å in the plane. It repeats 18 Å of Si and 11 Å of amorphous Si₄O₅N₂, with no vacuum. In the plane the Si has r²SCAN's lattice constant (a = 5.444 Å). The film is one small, fully bonded network of about 2.4 g/cm³, which stands in for the glass. The channel's atoms with one, two and three bonds to O or N number 4, 4 and 1 at interface 1, and 4, 5 and 3 at interface 2. The cell is one of 48 networks that were annealed by switching bonds under a model of springs, with six H atoms on chosen sorts of site. The learned potential PET-MAD relaxed the lowest, and r²SCAN chose among eight for a low energy, a clean gap, a small field in the channel and a usual density. The cell was aged until 47 anneals and pushes with PET-MAD proposed nothing that r²SCAN put 0.01 eV lower. r²SCAN then relaxed its atoms and its period. A real interface has many local structures, and this is only one.", "method": "Plane-wave PAW DFT in our DFT code, with waves that fade out about a cutoff of 510 eV and end at 561, the one k-point (¼, ¼, ¼) and 0.01 eV of Gaussian smearing. The meta-GGA r²SCAN and the screened hybrid HSE06 each relaxed all the atoms, at a fixed lattice. The learned potential PET-MAD, which knows no charge, relaxed 72 starts near this site and proposed 26 forms. Rough neutral single points, and then the relaxed states' orbitals, suggested which charges could be stable with the Fermi level between about -0.3 and 1.4 eV on HSE06's scale below. No charge past ±4 was tried, nor past ±2 in a cell that differs from the clean one only by an O atom or an added H. r²SCAN relaxed the likeliest forms, and some that were built by rule, with the charge +1, 0, −1 or −2. In each charge that it held, it also relaxed any new form among the lowest two that another learned potential found from those forms and 32 or more distortions. That search had two rounds, whose starts and forms are counted together, repeats included. The second had more and other distortions, and handed up to twice as many forms to r²SCAN. HSE06 relaxed the lowest of them and further starts, with the charge +1 or 0. Each charge's lowest state was then solved again, in every functional, with a free spin and a search for lower electronic states. A charge counts only if it stays at the defect. Its periodic images are removed by this study's own solution of Komsa and Pasquarello's model, with a Gaussian charge and a fitted dipole between layers of calculated permittivity, lined up at the far atoms. As a check, HSE06 relaxed each state again in a cell of twice the area, without that search. A layer's band edges are calculated apart, in the same functional on a k-mesh, and lined up by the potential at its inner atoms. They are the bulk material's, and lack a thin layer's confinement, though a monolayer's are those of the lone sheet. A crystal's have r²SCAN's shift from spin–orbit coupling, which nothing else has, and a glass's lie in the tails of its bands. No energy has vibrations or temperature.", "known_errors": "Against 10 measured levels of dangling bonds at Si and SiC under SiO₂, HSE06 was 0.58 eV off on average (28% of the gap). That failed our check, as it did no better between like cases than predicting no change. On Si its +1/0 levels were on average 0.31 eV too low (28%), and its 0/−1 levels 0.13 eV too high (12%). On SiC those of a C adatom over a second-layer C, which may not be the measured centre, were 2.01 eV too high (62%). Against 46 measured levels of main-group defects in bulk crystals, placed in the middle of such stacks' channels, HSE06 gave a value for 43, and was 0.13 eV off on average (7% of the gap). That missed our marks, but beat predicting no change between like cases. Against 24 measured levels of transition metals placed likewise, HSE06 was 0.18 eV off on average (13% of the gap). That passed our check. Against 9 measured levels in insulators, which are less surely assigned, HSE06 gave a value for 7, and was 0.54 eV off on average (8% of the insulator's calculated gap), mostly too low. That missed our marks, but beat predicting no change between like cases. Against 36 measured valence offsets at insulators, HSE06 was 0.73 eV off on average (36% of their size), mostly too low. That missed our marks, but beat predicting no change between like cases. HSE06's isotropic hyperfine couplings were a median of 22% from 9 measured ones. That missed our marks, but beat predicting no change between like cases. A 4×4 k-mesh moved r²SCAN's formation energies of seven defects by up to 0.03 eV (about 1%) in a stack on Si that is 12 Å wide, and a Si vacancy's by 0.18 eV (about 5%) in one of 11 Å. The search for forms had one round unless the method says two, and it can miss a lower one, above all in a glass. After one round, a harder search put some charge over 0.1 eV lower in r²SCAN in 18 of 70 random defects, by 0.55 eV on average (19% of those formation energies) and up to 1.3. After two, a third round did so in 8 of 50 others, by 0.47 eV on average (23% of those formation energies) and up to 1.0. A state with fewer than two unpaired electrons had our DFT code's light search for lower electronic states, and its standard one lowered none of 180 such states. In 139 defects, VASP's r²SCAN levels on the same structures differed by 0.02 eV on average (0.8% of the first layer's HSE06 gap).", "notes": ["None of the other charges that were tried gave HSE06 a deep level in that range. This cell can't show a shallow level."], "conventions": "Edges, levels and orbitals count from each functional's own valence edge of Si, where that layer comes nearest to the defect. A formation energy has the Fermi level there, and exchanges atoms with O₂ molecules. Atoms keep their numbers in the clean stack. The near atoms' places count from the defect's centre, with z across the layers. Each is at its periodic image nearest that, so a bond may cross the cell's edge. An IAO charge is an atom's charge in our DFT code's intrinsic atomic orbitals.", "band_edges_eV": {"HSE06": {"Si": {"valence": 0.0, "conduction": 1.13}, "amorphous Si₄O₅N₂": {"valence": -2.21, "conduction": 3.79}}, "HISS": {"Si": {"valence": 0.0, "conduction": 1.41}, "amorphous Si₄O₅N₂": {"valence": -2.55, "conduction": 4.32}}, "TASK": {"Si": {"valence": 0.0, "conduction": 1.0}, "amorphous Si₄O₅N₂": {"valence": -2.14, "conduction": 4.49}}, "r²SCAN": {"Si": {"valence": 0.0, "conduction": 0.76}, "amorphous Si₄O₅N₂": {"valence": -1.81, "conduction": 3.23}}, "G₀W₀ from HSE06, in the bulk crystal, on HSE06's scale, with no like correction to the defect's levels": {"known_error": "G₀W₀'s edges aren't shown to be better than the hybrids'. It has no vertex terms or vibrations, its gap of Si is 1.41 eV, or 26% over the 1.12 measured at room temperature, and a start from r²SCAN made seven crystals' gaps 6 to 15% narrower.", "Si": {"valence": -0.55, "conduction": 0.86}}}, "lowest held charges as the Fermi level rises through the gap of Si": {"HSE06": ["0"], "HISS": ["0"], "TASK": ["0"], "r²SCAN": ["0"]}, "charge_states": [{"charge": "0", "formation_energy_eV": {"HSE06": -3.9, "HISS": -4.25, "r²SCAN": -4.06}, "in_HSE06": {"net_spin_moment_mu_B": 0, "atoms": [{"atom": "O237", "bonds_angstrom": {"Si7": 1.601, "Si18": 1.634}, "bond_angles_degrees": [150.0], "iao_charge": -0.9}, {"atom": "Si7", "bonds_angstrom": {"O201": 1.594, "O237": 1.601, "O193": 1.618, "Si17": 2.345}, "bond_angles_degrees": [100.8, 108.4, 108.6, 108.9, 114.5, 115.3], "iao_charge": 1.47, "iao_charge_in_the_clean_stack": 1.08}, {"atom": "Si18", "bonds_angstrom": {"O237": 1.634, "Si21": 2.368, "Si9": 2.402, "Si27": 2.426}, "bond_angles_degrees": [95.5, 103.5, 103.6, 106.7, 118.9, 129.6], "iao_charge": 0.48, "iao_charge_in_the_clean_stack": -0.18}], "new_bonds_angstrom": {"Si7–O237": 1.6, "Si18–O237": 1.63}, "broken_bonds_angstrom": {"Si7–Si18": 3.12}, "largest_move_of_a_host_atom_angstrom": {"within 5 Å": 0.37, "beyond": 0.12}, "included_correction_for_periodic_images_eV": 0.0, "near_atoms_angstrom": {"O237": [0.0, 0.0, 0.0], "Si7": [-0.11, 1.52, -0.5], "Si18": [0.25, -1.08, 1.2], "O201": [0.98, 1.76, -1.63], "O193": [-1.48, 1.69, -1.35], "Si9": [1.0, -2.85, -0.24], "O226": [0.43, -2.61, -1.74], "Si27": [-1.77, -0.92, 2.54], "Si17": [0.05, 2.92, 1.37], "O220": [-2.33, -0.63, -2.39], "Si156": [-2.76, 0.83, -1.8], "Si21": [2.07, -0.75, 2.68], "O225": [3.35, 0.91, -1.38], "Si168": [2.37, 1.67, -2.39], "O219": [2.64, -2.86, -0.48], "O236": [0.5, -1.06, -3.93], "Si174": [0.13, -2.52, -3.34]}}, "change of HSE06's formation energy in a cell of twice the area, eV": 0.0, "higher_forms_without_the_electronic_search": {"r²SCAN": [{"eV_higher": 0.48, "net_spin_moment_mu_B": 0, "new_bonds_angstrom": {"Si18–O237": 1.65, "Si27–O237": 1.65}, "broken_bonds_angstrom": {"Si18–Si27": 3.15}}, {"eV_higher": 0.56, "net_spin_moment_mu_B": 0, "new_bonds_angstrom": {"Si7–O237": 1.6, "Si17–O237": 1.64}, "broken_bonds_angstrom": {"Si7–Si17": 3.09}}, {"eV_higher": 0.74, "net_spin_moment_mu_B": 0, "new_bonds_angstrom": {"Si27–O237": 1.63, "Si34–O237": 1.64}, "broken_bonds_angstrom": {"Si27–Si34": 3.16}}, {"eV_higher": 0.87, "net_spin_moment_mu_B": 0, "new_bonds_angstrom": {"Si15–O237": 1.65, "Si27–O237": 1.64}, "broken_bonds_angstrom": {"Si15–Si27": 3.12}}]}}], "charges_tried_and_not_held": {"HSE06": {"+1": "a hole lay in the stack's own filled states, wholly or in part"}, "r²SCAN": {"+1": "a hole lay in the stack's own filled states, wholly or in part", "−1": "an electron lay in the stack's own empty states, wholly or in part"}}, "agreement_of_the_functionals": {"formation_energies_of_one_sign": "1 of 1"}, "run_times": ["r²SCAN relaxation in our DFT code, 12 runs (236 to 237 atoms): 60 to 296 s each on 16 vCPUs (AMD EPYC, AMD EPYC 9755, Intel Xeon).", "search of the defect's forms with the learned potential PET-MAD, 2 runs (237 atoms): 303 to 408 s each on 16 vCPUs (AMD EPYC, Intel Xeon).", "r²SCAN single point with a search for lower states in our DFT code, 2 runs (236 to 237 atoms): 93 to 144 s each on 16 vCPUs (AMD EPYC, Intel Xeon).", "r²SCAN rough single points on the proposed forms in our DFT code, 8 runs (237 atoms): 23 to 359 s each on 16 vCPUs (AMD EPYC, Intel Xeon).", "relaxations with a learned potential, and not DFT, 2 runs (237 atoms): 6 to 10 s each on one shared H100.", "r²SCAN relaxation in our DFT code, 5 runs (237 atoms): 12 to 19 s each on one H100.", "r²SCAN single point with a search for lower states in our DFT code (237 atoms): 16 s on one H100.", "HSE06 relaxation in our DFT code (236 atoms): 245 s on 16 vCPUs (AMD EPYC).", "HSE06 single point with a search for lower states in our DFT code (236 atoms): 29 s on one H200.", "HSE06 relaxation in our DFT code, 3 runs (237 to 473 atoms): 15 to 30 s each on one H100.", "HSE06 single point with a search for lower states in our DFT code (237 atoms): 30 s on one H100.", "HISS single point with a search for lower states in our DFT code (237 atoms): 56 s on one H100.", "HISS single point with a search for lower states in our DFT code (236 atoms): 48 s on one H200.", "TASK single point with a search for lower states in our DFT code (237 atoms): 11 s on one H100.", "TASK single point with a search for lower states in our DFT code (236 atoms): 90 s on 16 vCPUs (AMD EPYC).", "HSE06 relaxation in our DFT code (472 atoms): 36 s on one H200."]}